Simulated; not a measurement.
{"material": "amorphous Al₃O₃N", "defect": "interstitial F", "method": "These results are calculated by density functional theory, in the hybrid HSE06 unless a key names another functional. The film is modelled by 6 periodic cells, with no surface, which were chosen from 12 for a low energy and a wide gap. First the learned potential PET-MAD-S 1.6 quenched them from the melt at about 60 K/ps, with springs to keep hot anions from pairing. r²SCAN then aged each by keeping whichever of over 100 local disturbances lowered it, and r²SCAN+rVV10 relaxed it to zero stress. Plain r²SCAN then relaxed its atoms once more. Each site is a random hollow of a cell. The film only relaxes about the defect, and isn't melted or annealed with it, so an impurity that was there during growth may be bonded otherwise. The search can move the defect by a bond or more, and to another place at each charge. Our plane-wave PAW DFT code relaxed each charge at fixed volume and spin, first in r²SCAN (500 eV) from distorted starts and from the neighbouring charges' structures, and then in HSE06 (450 eV) from the best of those, at the k-point (¼, ¼, ¼), with Γ too for the band edges. Spin–orbit coupling and zero-point motion are left out. Charged cells have Kumagai and Oba's correction, and vertical levels that of Gake et al., both in our own code, with the film's dielectric constants from perturbation theory in r²SCAN, at Γ in one to three of its cells.", "known_error": "In our tests, mostly on vacancies, H and main-group guests in oxides and nitrides, a site's thermodynamic level in HSE06 moved by 0.05 eV in VASP at the same structures (root mean square), by 0.2 in a cell four times as large, and by 0.2 with 60% more starts, which moved a mean of six sites by 0.1. Most hardly moved, and a few by 1 eV or more. Those starts moved HSE06's vertical levels by 0.4 eV, and formation energies in both HSE06 and r²SCAN by 0.2, apart from two sites in Si₃N₄. Where we compared them, HSE06's gaps of such cells lay from about 1.5 eV under measured ones (SiO₂ and AlN) to about 1 over (Nb₂O₅), so whether a level near an edge is in a real film's gap isn't settled.", "check_against_measurements": "We found no measured level of an identified defect in an amorphous nitride. In HSE06, eleven vertical levels in amorphous oxides were 0.9 eV from measured absorption, photoemission and detrapping energies (root mean square), which misses our bar of 0.6, though an absorption also has the attraction that these leave out. The error in a change was 1.2 eV, against 2.1 for predicting none. HSE06's thermodynamic levels in two silicate glasses failed against redox potentials in melts: under 80% of pairs were in order, and changes were worse than predicting none. A melt compensates each charge and these cells don't, and the errors follow the defect's charge, by about 1 eV for each unit.", "definitions": "A level is the Fermi level at which two relaxed charges are equal in energy, whatever barrier lies between them. A vertical level keeps the atoms of its first charge, and has no attraction between electron and hole. Each method's edges are its own highest filled and lowest empty levels of the same cell with nothing added. They can be tail states, and they and the film's own traps can lie on the miscoordinated atoms that a fast quench leaves. U is the level at which a charge gains an electron less that at which it loses one. It is given only at sites where every carrier is on or beside the defect, so its mean needn't be the difference of the mean levels. A carrier counts as spread if under about half of it lies in a sphere of 15 atoms' volume. So small a cell can't hold a shallow, hydrogen-like state. A state with no unpaired electron is spin-restricted. Each method has its own state of each charge, which is the lowest that it found, except that one with a spread carrier has to be 0.7 eV lower to count, and one with a carrier trapped elsewhere 0.5 eV. Charges that weren't tried can be lower, as the film itself can trap further carriers. A bond is any contact within 0.45 Å of the covalent radii's sum that no third atom bridges at over 80°. Formation energies have the Fermi level at the method's own valence edge, and exchange atoms with F₂ molecules. They leave out what the glass itself gained, where undoing the defect shows a gain. An atom's spin or share is that in its Voronoi cell.", "charges_tried": ["0", "−1"], "site": "2 of 6", "place_angstrom": [7.5, 0.39, 4.56], "the_host_cells_atoms_by_number_of_bonds_in_r2scan": {"Al": {"4": 33, "5": 14, "6": 1}, "N": {"4": 16}, "O": {"2": 1, "3": 46, "4": 1}}, "structure_before_relaxing_made_from_the_r2scan_host": {"lattice_angstrom": [[10.83, -0.021, -0.147], [-0.018, 10.621, 0.015], [-0.146, 0.015, 10.441]], "positions_angstrom": {"Al1": [10.69, 5.09, 6.1], "Al2": [5.33, 10.4, 3.78], "Al3": [3.83, 0.73, 1.38], "Al4": [0.95, 2.64, 6.53], "Al5": [10.08, 8.61, 6.7], "Al6": [8.13, 3.46, 7.27], "Al7": [7.91, 5.09, 4.01], "Al8": [6.47, 2.72, 2.48], "Al9": [2.58, 6.71, 5.22], "Al10": [0.28, -0.1, 8.35], "Al11": [0.52, 5.83, 0.44], "Al12": [1.4, 1.16, 0.45], "Al13": [2.4, 9.8, 6.02], "Al14": [5.52, 9.74, 6.76], "Al15": [6.26, 5.84, 8.37], "Al16": [10.57, 10.01, 4.4], "Al17": [7.61, 9.39, 5.25], "Al18": [5.13, 4.28, 5.08], "Al19": [6.81, 8.02, 2.64], "Al20": [9.78, 3.62, 1.84], "Al21": [5.9, 6.08, 0.78], "Al22": [2.0, 3.89, 9.03], "Al23": [5.61, 6.8, 5.37], "Al24": [7.56, 3.8, 10.16], "Al25": [9.07, 10.27, 0.11], "Al26": [6.55, 1.73, 5.51], "Al27": [9.34, 2.59, 4.32], "Al28": [3.84, 0.28, 8.81], "Al29": [3.45, 6.28, -0.08], "Al30": [4.07, 6.45, 3.14], "Al31": [4.03, 7.61, 7.81], "Al32": [8.48, 0.0, 2.88], "Al33": [1.47, 7.63, 7.89], "Al34": [8.14, 0.36, 7.85], "Al35": [9.42, 7.2, 4.07], "Al36": [9.36, 6.21, 8.26], "Al37": [2.45, 9.14, 3.05], "Al38": [1.61, 2.55, 3.37], "Al39": [6.6, 0.96, -0.03], "Al40": [2.16, 9.0, 0.1], "Al41": [8.26, 7.08, 0.03], "Al42": [3.68, 1.49, 5.9], "Al43": [1.11, 5.94, 3.24], "Al44": [5.14, 3.01, 8.13], "Al45": [5.31, 8.86, -0.07], "Al46": [10.78, 8.47, 1.59], "Al47": [10.2, 2.21, 9.25], "Al48": [3.98, 3.88, 2.24], "N49": [4.31, 5.56, 1.53], "N50": [4.08, 5.74, 4.91], "N51": [10.48, 0.5, 9.99], "N52": [4.77, 9.23, 8.45], "N53": [2.74, 0.24, 10.27], "N54": [6.61, 7.81, 0.82], "N55": [2.71, 8.03, 6.5], "N56": [2.49, 7.31, 3.38], "N57": [9.31, 8.7, 5.09], "N58": [7.06, 0.17, 6.4], "N59": [6.74, 4.03, 8.42], "N60": [4.36, 10.44, 5.41], "N61": [8.26, 3.55, 3.0], "N62": [5.06, 2.73, 6.18], "N63": [-0.16, 6.99, 7.38], "N64": [7.04, 9.61, 3.5], "O65": [1.22, 4.16, 7.43], "O66": [0.57, 9.86, 6.54], "O67": [10.7, 7.27, 2.91], "O68": [7.95, 6.73, 3.15], "O69": [5.43, 3.91, 3.37], "O70": [5.04, 6.16, 9.61], "O71": [2.9, 0.61, 7.28], "O72": [1.05, 7.47, 0.61], "O73": [1.55, 9.93, 4.37], "O74": [9.31, 0.78, 4.34], "O75": [8.66, 2.04, 8.21], "O76": [3.65, 3.57, 8.73], "O77": [5.44, 7.45, 3.58], "O78": [5.31, 1.39, 8.89], "O79": [1.87, 5.15, 10.28], "O80": [1.11, 5.73, 5.05], "O81": [7.54, -0.07, 9.43], "O82": [1.16, 2.73, -0.46], "O83": [10.95, 5.01, 1.82], "O84": [4.59, 2.29, 1.76], "O85": [6.26, 1.41, 3.76], "O86": [10.7, 2.56, 2.94], "O87": [9.31, 8.52, 0.47], "O88": [3.93, 10.11, 2.73], "O89": [5.23, 6.51, 7.14], "O90": [6.66, 5.3, 5.25], "O91": [7.48, 5.35, 0.52], "O92": [7.72, 6.85, 8.64], "O93": [2.14, 1.5, 2.04], "O94": [9.98, 9.72, 2.68], "O95": [10.52, 3.32, 5.43], "O96": [9.37, 5.64, 4.89], "O97": [2.41, 4.09, 3.03], "O98": [6.35, 8.34, 5.93], "O99": [9.41, 3.28, 0.08], "O100": [9.66, 6.06, 9.97], "O101": [9.35, 4.68, 7.42], "O102": [9.41, 9.77, 7.85], "O103": [1.44, 9.54, 1.67], "O104": [2.12, 2.13, 5.17], "O105": [2.76, 6.8, 8.72], "O106": [6.78, 2.63, 0.64], "O107": [5.39, 10.5, 0.67], "O108": [8.13, 0.56, 1.3], "O109": [7.92, 2.83, 5.64], "O110": [3.71, 8.1, 0.36], "O111": [0.3, 1.59, 7.77], "O112": [1.25, 9.09, 8.89], "F113": [7.5, 0.39, 4.56]}}, "gap_in_hse06_ev": 4.77, "gap_in_r2scan_ev": 3.84, "levels": [{"charges": "0/−1", "above_valence_edge_in_hse06_ev": 1.93, "below_conduction_edge_in_hse06_ev": 2.84, "above_valence_edge_in_r2scan_ev": 1.35, "notes_on_hse06": ["Here a carrier lies mainly on the film's atoms beyond the defect's first neighbours at charge 0, in a trap that the film has anyway or that the defect made."]}], "states_in_hse06": [{"charge": "0", "unpaired_electrons": 1, "carriers": "some trapped elsewhere in the film", "lowest_of_the_charges_tried_at_fermi_levels": "below 1.93 eV", "formation_energy_in_hse06_ev": -2.19, "formation_energy_in_r2scan_ev": -2.55, "bonds_of_the_added_F": "Al at 1.71, Al at 1.80 Å", "atoms_with_most_spin": [{"atom": "N50", "spin": 0.84, "from_the_added_atom_angstrom": 6.5, "bonds": "Al at 1.81, Al at 1.83, Al at 1.90 Å"}], "unpaired_electrons_tried_in_either_method": [1], "starts": {"HSE06": 2, "r²SCAN": 20}, "largest_force_ev_per_angstrom": 0.015, "relaxed_positions_of_atoms_that_moved_over_0.15_angstrom": {"Al4": [0.64, 2.36, 6.28], "Al15": [6.39, 5.84, 8.2], "Al16": [10.64, 10.14, 4.51], "Al21": [5.89, 6.06, 0.6], "Al22": [1.82, 3.69, 8.87], "Al23": [5.57, 6.8, 5.2], "Al25": [9.03, 10.17, -0.1], "Al29": [3.58, 5.49, -0.62], "Al30": [3.92, 7.03, 2.2], "Al32": [8.35, -0.17, 2.63], "N49": [4.24, 5.47, 1.2], "N50": [4.03, 5.69, 5.17], "O65": [1.18, 3.93, 7.27], "O66": [0.7, 9.68, 6.74], "O70": [5.14, 6.16, 9.41], "O74": [10.42, 1.13, 5.09], "O76": [3.63, 3.9, 8.86], "O77": [5.31, 7.26, 3.35], "O78": [5.19, 1.48, 8.92], "O79": [1.66, 5.06, 9.99], "O81": [7.45, -0.1, 9.28], "O85": [6.01, 1.51, 3.78], "O94": [9.96, 9.84, 2.79], "O95": [10.48, 3.54, 5.26], "O96": [9.35, 5.8, 4.98], "O98": [6.25, 8.36, 5.78], "O108": [8.08, 0.45, 1.08], "O110": [3.82, 8.21, 0.77], "O112": [1.3, 9.02, 9.02], "F113": [8.44, 1.12, 3.74]}}, {"charge": "−1", "unpaired_electrons": 0, "lowest_of_the_charges_tried_at_fermi_levels": "above 1.93 eV", "formation_energy_in_hse06_ev": -0.27, "formation_energy_in_r2scan_ev": -1.21, "correction_included_in_hse06_ev": 0.1, "bonds_of_the_added_F": "Al at 1.71, Al at 1.80 Å", "unpaired_electrons_tried_in_either_method": [0], "starts": {"HSE06": 1, "r²SCAN": 14}, "largest_force_ev_per_angstrom": 0.008, "relaxed_positions_of_atoms_that_moved_over_0.15_angstrom": {"Al4": [0.69, 2.43, 6.32], "Al16": [10.71, 10.16, 4.52], "Al25": [9.06, 10.23, -0.07], "Al32": [8.39, -0.16, 2.66], "N57": [9.32, 8.86, 5.12], "O65": [1.11, 4.06, 7.38], "O66": [0.7, 9.7, 6.68], "O74": [10.48, 1.16, 5.1], "O85": [6.06, 1.46, 3.76], "O94": [10.02, 9.89, 2.79], "O95": [10.49, 3.56, 5.31], "O96": [9.35, 5.82, 4.98], "O108": [8.07, 0.44, 1.12], "F113": [8.48, 1.13, 3.77]}}]}